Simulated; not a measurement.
{"formula": "Sr2AcRuO6", "space_group": "P2_1/c", "property": "relaxed structure and formation energy", "method": {"name": "r²SCAN", "program": "dft", "known_error": "On oxides and halides in our tests, it missed measured formation enthalpies by 0.07 eV per atom and volumes by 1% on average."}, "notes": ["A learned potential took the relaxation's first steps, and DFT finished it. No distortion of lower symmetry was looked for, except any that an order of spins or orbitals brings, so the crystal may be unstable against one.", "The values with spin–orbit coupling rest on a further run, with no atom moved and the spins started along c. All the others leave it out.", "The hull is built from a list of measured and predicted phases of these elements, in the same method. Most of those were relaxed by a learned potential and then loosely by DFT, which in a few left the potential's cell as it was.", "In our tests the cohesive energies of 22 transition metals missed by 0.4 eV per atom on average, and a compound carries its elements' errors in proportion.", "A label such as O1 counts that element's sites, in the structure's order.", "The formation energy is relative to fcc Sr (ferromagnetic in r²SCAN, unlike the real metal; the moments lower that metal by about 8 meV per Sr atom), fcc Ac, hcp Ru and O₂ molecules.", "Our list of phases has no other structure of this formula, so none was compared.", "Actinium has no stable isotope, so this crystal is radioactive.", "The magnetic orders were compared without spin–orbit coupling, which is strong on Ru, and can change which is lowest.", "r²SCAN can choose the wrong magnetic order, or give one to a crystal that really has none."], "caution": "Some of these results are doubtful; see the notes after them.", "structure": {"cell": {"a": 5.893, "b": 6.098, "c": 10.221, "beta": 124.25}, "sites": [["Sr", "4e", 0.265, 0.0499, 0.7484], ["Ac", "2a", 0, 0, 0], ["Ru", "2d", 0.5, 0, 0.5], ["O", "4e", 0.1779, 0.0443, 0.2814], ["O", "4e", 0.2814, 0.6793, 0.0494], ["O", "4e", 0.3916, 0.2339, 0.0633]], "relaxed_in": "r²SCAN", "before_relaxation": {"source": "a calculated one from the Alexandria database", "space_group": "P2_1/c", "cell": {"a": 5.95, "b": 6.14, "c": 10.3, "beta": 124.13}, "sites": [["Sr", "4e", 0.2666, 0.0491, 0.7491], ["Ac", "2a", 0, 0, 0], ["Ru", "2d", 0.5, 0, 0.5], ["O", "4e", 0.176, 0.0429, 0.28], ["O", "4e", 0.2832, 0.6826, 0.0509], ["O", "4e", 0.3878, 0.2327, 0.0628]]}}, "values": {"formation_energy_eV_per_atom": -2.582, "energy_above_hull_meV_per_atom": 57, "cohesive_energy_eV_per_atom": 5.63, "band_gap_eV": 1.4, "gap_is_direct": false, "least_direct_gap_eV": 1.51, "density_g_per_cm3": 6.56, "volume_Å3_per_atom": 15.18, "magnetic_order": "antiferromagnetic", "kind_of_order_is_decided_in_this_method": true, "net_moment_μB_per_formula_unit": 0.0, "formation_energy_with_spin_orbit_eV_per_atom": -2.583, "band_gap_with_spin_orbit_eV": 1.35, "dimensions_of_bonding": 3, "is_polar": false, "nearest_neighbours_Å": {"Ru–O": 1.96, "Ac–O": 2.43, "Sr–O": 2.51}, "neighbours": {"Sr": "8 O at 2.51 to 3.08 Å [1 more O at 3.51 Å]", "Ac": "6 O (2 at 2.43, 2 at 2.46 and 2 at 2.47 Å) [AcO₆ octahedron, angles 85 to 95°]", "Ru": "6 O (2 at 1.96, 2 at 1.97 and 2 at 1.98 Å) [RuO₆ octahedron]", "O1": "1 Ru at 1.97 Å, 1 Ac at 2.46 Å and 2 Sr at 2.52 and 2.59 Å", "O2": "1 Ru at 1.96 Å, 1 Ac at 2.43 Å and 3 Sr (1 at 2.51, 1 at 2.82 and 1 at 3.04 Å)", "O3": "1 Ru at 1.98 Å, 1 Ac at 2.47 Å and 3 Sr (1 at 2.53, 1 at 2.73 and 1 at 3.08 Å)"}, "shortest_distances_of_other_pairs_Å": {"Sr–Ac": 3.46, "Sr–Ru": 3.47}, "lowest_mixture_of_other_formulas": [{"formula": "Sr4Ru2O9", "space_group": "P321", "share_of_atoms": 0.75, "formation_energy_eV_per_atom": -2.319, "structure_is_from": "the Materials Project"}, {"formula": "Ac2O3", "space_group": "P-3m1", "share_of_atoms": 0.25, "formation_energy_eV_per_atom": -3.6, "structure_is_from": "the Materials Project"}], "energy_above_that_mixture_meV_per_atom": 57}, "notes_on_the_results": {"notes": ["Through its 8 O, Sr shares faces with 1 Ac and 1 Ru, edges with 4 Sr, 2 Ac and 2 Ru, and corners with 6 Sr, 1 Ac and 1 Ru. Through its 6 O, Ac shares faces with 2 Sr, edges with 4 Sr, and corners with 2 Sr and 6 Ru. Through its 6 O, Ru shares faces with 2 Sr, edges with 4 Sr, and corners with 2 Sr and 6 Ac.", "The relaxed crystal is itself among the listed phases, one built by analogy with a form of Sr₂GdRuO₆.", "The band gap is indirect, from the zone-boundary point k = (0.5, 0, 0) to the zone-boundary point k = (0, 0, 0.5). The least direct gap lies at the zone-boundary point k = (0, 0, 0.5). Here k is in the reciprocal axes of the conventional cell.", "Without a U, the gap in r²SCAN of a compound with moments on an open d shell can be several times too narrow."]}, "run_times": {"relaxation_and_ground_state": ["The learned potential PET-MAD, first guess at the structure, which DFT may not use (20 atoms): 16 s on 4 vCPUs (AMD EPYC).", "r²SCAN single point, 5 runs (20 atoms): from 23 s (36 k-points, light settings) to 72 s (36 k-points, spin-polarised) on 4 vCPUs (Intel Xeon), summing to 3.9 min.", "r²SCAN single point, 9 runs (spin-polarised): from 20 s (20 atoms, 36 k-points, light settings) to 1.8 min (20 atoms, 126 k-points) on 16 vCPUs (Intel Xeon), summing to 5.9 min.", "r²SCAN relaxation (20 atoms, 36 k-points, spin-polarised, 7 steps): 85 s on 16 vCPUs (Intel Xeon).", "r²SCAN single point with band energies, 3 runs (20 atoms, spin-polarised): from 25 s (24 k-points, bands at 11 k-points) to 2.2 min (126 k-points, bands at 148 k-points) on 16 vCPUs (Intel Xeon), summing to 4.1 min.", "r²SCAN+SOC single point with band energies (20 atoms, 24 k-points, bands at 11 k-points): 95 s on 16 vCPUs (Intel Xeon).", "Together these used 3.8 vCPU-hours."]}}